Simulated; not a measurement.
{"material": "amorphous SiO₂/largely crystalline HfO₂ with an oxide layer of 75% V and 25% Mg", "family": "dipole layers between amorphous silica and largely crystalline hafnia", "design": {"dopant": "Mg", "codopant": "V", "share": 75}, "added_cations_1e14_per_cm2": {"Mg": 1.81, "V": 5.44}, "method": "Learned potentials made this structure. NEP89 quenched the two films, and PET-MAD relaxed them, and then, with every mass set to 25 u, melted the middle of the stack at 5000 K, held it at 3200 K for 4.5 ps, cooled it to 1400 K in 9 ps and then to 100 K, and relaxed it. r²SCAN at 500 eV (PAW, Γ point, dipole correction) then relaxed it for up to 12 steps, towards 0.12 eV/Å. Atoms tagged 0 stayed where the potentials put them, and those tagged 2 moved as one body. The undoped stacks' and crystalline oxides' values were calculated beforehand in the DFT code, with the same PAW files. A threshold shift is the vacuum step of a blank, which is the same stack with a layer of HfO₂, less this stack's.", "check_against_measurements": "This method missed its check: for six elements, differences between mean shifts were 0.32 V off, where 0.25 was allowed and predicting no change gives 0.44. That supports a large change's direction, and not its size. The other quantities are unchecked. No measured shift was compared for V.", "limits": "There is no silicon channel, gate metal or fixed charge, and the layer was put at the interface by hand. The potentials have no explicit long-range electrostatics. PET-MAD's energies favour large dipoles more than r²SCAN's do, so it probably exaggerates differences between layers. The slab's free faces can set its gap. The melt's height is fixed by an assumed volume for each oxide, which the added thickness mostly repeats.", "note": "This is one small glass. Its step scatters from glass to glass by 0.6 to 1.2 V, depending on the layer, so only the mean of many is a prediction. A state's shares are as the DFT code divides it among the atoms, and another division would give other shares.", "zero_of_the_shifts": "The blank only adds HfO₂ to HfO₂, which should shift nothing, yet its vacuum step lies 0.26 ± 0.05 V from that of the stack with no layer, for an unknown cause. So the zero of these shifts is unsure by about that much, and those from the blank were mostly more negative than the measured ones. This layer's mean shift is negative from the blank and positive from the stack with no layer, so the calculation doesn't show which way it moves a threshold.", "threshold_shift_of_all_cells_V": {"mean": -0.154, "standard_error": 0.07, "cells": 122, "mean_from_the_stack_with_no_layer": 0.121}, "r2SCAN": {"vacuum_step_hafnia_less_silica_eV": -1.327, "slab_gap_eV": 1.964, "highest_filled_state_shares": {"O": 0.95, "Si": 0.0, "Hf": 0.05, "V": 0.0, "Mg": 0.0}, "lowest_empty_state_shares": {"O": 0.26, "Si": 0.01, "Hf": 0.02, "V": 0.71, "Mg": 0.0}, "threshold_shift_V": 0.593, "largest_force_left_eV_per_angstrom": 0.115, "dopants": {"Mg": {"effective_coordination_number": 3.84, "oxygen_bond_angstrom": 1.93, "share_of_its_oxygens_on_Si": 0.12, "share_of_its_oxygens_on_Hf": 0.62}, "V": {"effective_coordination_number": 4.18, "oxygen_bond_angstrom": 1.736, "share_of_its_oxygens_on_Si": 0.25, "share_of_its_oxygens_on_Hf": 0.58}}, "Si_O_Si_bridges": 43, "oxygens_on_one_Si": 10, "O_O_bonds": 0}, "structure_from_the_learned_potentials": {"cell_angstrom": [10.5, 10.5, 30.0], "elements": "O O Si O O O O O O O Si O O O Si Si O O Si Si O O Si Si O O Si O Si Si O Si Si Si Si Si O Si Si O Si O Si O O O O O Si O O O O O O Si O O O O O O O Si O O Si O O O O O O Hf Hf Hf O O O Hf O O O O O Hf O O O Hf Hf Hf O O O Hf O O O O O Hf O O O O O O O Hf O O O O Hf O Hf O O Hf Hf O O O Hf O O O O O Hf O Hf Hf Hf Hf O Hf O O O Hf O Hf V O O O O O V Mg O O O O O V O O Mg V O O V O O V O", "tags": "1010001011010010111101101000001110001111111110101111000010000010000101112211222121112211111212222121121221212212111112122111222222211112111222211111111111111111111111111", "positions_angstrom": [[8.649, 8.58, 10.355], [10.096, 2.97, 6.35], [0.768, 10.126, 11.639], [10.276, 7.886, 8.473], [8.275, 9.634, 7.829], [0.673, 5.413, 7.591], [8.442, 5.277, 10.457], [6.567, 9.819, 5.684], [1.184, 6.357, 10.039], [0.56, 3.78, 14.16], [7.968, 6.648, 6.698], [6.102, 1.787, 12.066], [10.433, 0.871, 7.894], [6.603, 4.826, 8.69], [5.97, 0.285, 12.584], [10.237, 1.318, 6.339], [1.061, 9.762, 15.4], [9.561, 5.678, 13.214], [4.361, 2.138, 15.308], [2.298, 5.558, 10.905], [8.426, 7.992, 5.843], [3.512, 2.309, 11.444], [7.093, 3.004, 11.798], [3.906, 7.888, 8.248], [3.658, 6.319, 11.213], [9.047, 0.356, 5.715], [1.273, 0.52, 8.725], [5.052, 3.951, 6.869], [8.095, 9.594, 6.216], [8.754, 8.41, 8.781], [6.191, 4.258, 11.27], [4.802, 7.456, 11.029], [3.112, 2.725, 9.941], [2.573, 0.771, 6.185], [4.541, 2.48, 7.32], [5.128, 10.182, 6.35], [1.698, 0.749, 12.346], [0.233, 4.634, 12.776], [8.424, 9.269, 11.779], [6.972, 9.936, 11.654], [6.826, 5.337, 10.217], [5.108, 8.086, 12.444], [3.209, 1.272, 12.63], [2.666, 4.263, 10.007], [1.644, 5.31, 12.376], [2.347, 10.496, 7.621], [7.94, 3.356, 13.116], [4.578, 6.407, 8.1], [9.202, 3.84, 10.295], [10.358, 3.79, 11.439], [6.185, 6.769, 10.494], [8.154, 2.643, 10.613], [7.896, 7.128, 8.268], [5.435, 1.147, 7.032], [3.135, 2.264, 6.524], [9.962, 4.317, 7.312], [9.675, 10.298, 11.985], [4.354, 2.448, 8.926], [2.32, 7.533, 8.01], [6.473, 6.124, 6.341], [8.878, 5.3, 6.588], [1.109, 0.936, 5.504], [4.23, 8.385, 9.778], [0.96, 6.769, 8.485], [9.624, 3.639, 8.758], [4.681, 8.892, 7.235], [5.628, 5.337, 7.492], [1.843, 1.88, 9.395], [3.78, 10.468, 5.426], [1.214, 8.77, 12.431], [3.274, 1.934, 14.108], [0.981, 10.059, 10.019], [5.716, 5.694, 22.564], [6.971, 2.192, 24.145], [1.264, 9.561, 17.381], [10.436, 2.287, 20.438], [8.44, 5.696, 22.75], [5.717, 2.193, 22.563], [5.679, 0.443, 24.52], [5.888, 9.252, 20.44], [5.678, 7.449, 24.52], [0.361, 5.386, 18.783], [9.176, 2.275, 18.898], [5.878, 8.566, 15.709], [0.424, 3.945, 24.512], [9.556, 7.445, 23.038], [3.752, 2.989, 16.49], [1.665, 2.638, 19.773], [3.502, 4.997, 18.681], [7.34, 3.823, 14.937], [2.796, 3.099, 18.215], [6.974, 9.191, 24.145], [6.613, 4.658, 16.762], [3.192, 2.195, 22.759], [5.72, 9.19, 22.562], [9.554, 3.944, 23.037], [0.425, 0.444, 24.512], [10.088, 5.451, 16.228], [8.441, 9.194, 22.751], [4.168, 1.883, 19.113], [2.229, 5.298, 16.02], [4.304, 7.447, 23.05], [5.402, 6.688, 18.219], [8.121, 7.443, 24.568], [2.866, 3.945, 24.572], [9.846, 7.472, 20.887], [5.678, 3.947, 24.52], [4.414, 3.908, 20.952], [8.119, 3.945, 24.564], [1.716, 9.193, 24.145], [7.395, 5.908, 14.591], [0.424, 7.444, 24.512], [2.804, 7.868, 14.509], [2.458, 0.641, 17.87], [7.862, 3.658, 18.064], [9.689, 0.39, 20.914], [5.736, 2.395, 20.284], [0.467, 5.689, 22.556], [8.495, 7.627, 15.832], [1.718, 5.692, 24.144], [6.973, 5.695, 24.145], [4.863, 7.452, 20.838], [4.289, 0.247, 20.92], [9.658, 3.99, 20.961], [9.555, 0.445, 23.039], [3.189, 9.197, 22.759], [2.865, 0.445, 24.574], [3.19, 5.696, 22.758], [0.464, 2.192, 22.557], [8.121, 0.443, 24.567], [4.305, 0.445, 23.051], [7.532, 9.045, 19.388], [6.706, 6.644, 16.592], [0.062, 9.184, 20.267], [8.082, 0.441, 18.794], [4.306, 3.947, 23.048], [6.615, 4.268, 19.74], [3.592, 6.424, 17.144], [6.723, 2.072, 18.425], [0.466, 9.19, 22.557], [8.437, 2.194, 22.751], [1.718, 2.194, 24.144], [2.864, 7.445, 24.573], [5.097, 5.585, 20.047], [1.336, 8.513, 14.193], [0.023, 7.912, 18.136], [4.781, 0.633, 15.92], [4.87, 6.337, 15.657], [2.585, 8.07, 17.355], [8.537, 3.069, 16.259], [9.95, 6.337, 17.781], [4.708, 7.625, 14.196], [6.838, 0.67, 20.492], [1.99, 9.552, 19.784], [4.351, 0.09, 12.632], [4.643, 9.594, 18.75], [1.055, 3.143, 16.966], [6.242, 10.219, 15.716], [5.701, 2.795, 14.739], [7.437, 0.001, 16.865], [10.495, 5.68, 20.68], [8.827, 6.989, 14.24], [8.307, 5.991, 18.15], [0.168, 7.376, 14.574], [0.884, 4.326, 15.806], [6.664, 0.1, 14.077], [10.116, 10.259, 18.496], [3.444, 0.104, 19.314], [8.413, 8.201, 13.058]]}, "structure_after_r2SCAN": {"cell_angstrom": [10.5, 10.5, 30.0], "elements": "O O Si O O O O O O O Si O O O Si Si O O Si Si O O Si Si O O Si O Si Si O Si Si Si Si Si O Si Si O Si O Si O O O O O Si O O O O O O Si O O O O O O O Si O O Si O O O O O O Hf Hf Hf O O O Hf O O O O O Hf O O O Hf Hf Hf O O O Hf O O O O O Hf O O O O O O O Hf O O O O Hf O Hf O O Hf Hf O O O Hf O O O O O Hf O Hf Hf Hf Hf O Hf O O O Hf O Hf V O O O O O V Mg O O O O O V O O Mg V O O V O O V O", "tags": "1010001011010010111101101000001110001111111110101111000010000010000101112211222121112211111212222121121221212212111112122111222222211112111222211111111111111111111111111", "positions_angstrom": [[8.617, 8.535, 10.356], [10.096, 2.97, 6.35], [0.646, 10.108, 11.587], [10.276, 7.886, 8.473], [8.275, 9.634, 7.829], [0.673, 5.413, 7.591], [8.394, 5.261, 10.466], [6.567, 9.819, 5.684], [1.166, 6.362, 10.039], [0.414, 3.719, 14.045], [7.968, 6.648, 6.698], [5.989, 1.732, 11.908], [10.433, 0.871, 7.894], [6.603, 4.826, 8.69], [5.833, 0.248, 12.471], [10.237, 1.318, 6.339], [0.806, 9.77, 15.237], [9.457, 5.665, 13.11], [4.114, 2.117, 15.249], [2.275, 5.554, 10.894], [8.426, 7.992, 5.843], [3.414, 2.345, 11.445], [6.982, 2.958, 11.717], [3.906, 7.888, 8.248], [3.618, 6.341, 11.236], [9.047, 0.356, 5.715], [1.273, 0.52, 8.725], [5.052, 3.951, 6.869], [8.095, 9.594, 6.216], [8.754, 8.41, 8.781], [6.108, 4.247, 11.228], [4.765, 7.47, 11.014], [3.095, 2.74, 9.92], [2.573, 0.771, 6.185], [4.541, 2.48, 7.32], [5.128, 10.182, 6.35], [1.567, 0.736, 12.27], [0.144, 4.622, 12.694], [8.333, 9.247, 11.756], [6.882, 9.902, 11.583], [6.784, 5.339, 10.218], [5.053, 8.15, 12.406], [3.062, 1.265, 12.575], [2.674, 4.288, 9.968], [1.578, 5.281, 12.342], [2.347, 10.496, 7.621], [7.78, 3.288, 13.068], [4.578, 6.407, 8.1], [9.131, 3.82, 10.265], [10.296, 3.737, 11.388], [6.149, 6.771, 10.509], [8.067, 2.633, 10.546], [7.896, 7.128, 8.268], [5.435, 1.147, 7.032], [3.135, 2.264, 6.524], [9.962, 4.317, 7.312], [9.561, 10.305, 11.945], [4.354, 2.448, 8.926], [2.32, 7.533, 8.01], [6.473, 6.124, 6.341], [8.878, 5.3, 6.588], [1.109, 0.936, 5.504], [4.21, 8.399, 9.769], [0.96, 6.769, 8.485], [9.624, 3.639, 8.758], [4.681, 8.892, 7.235], [5.628, 5.337, 7.492], [1.835, 1.884, 9.381], [3.78, 10.468, 5.426], [1.063, 8.735, 12.366], [3.031, 1.884, 14.063], [0.922, 10.041, 9.983], [5.212, 5.709, 22.352], [6.467, 2.207, 23.934], [0.887, 9.544, 17.227], [10.063, 2.301, 20.248], [7.935, 5.711, 22.539], [5.213, 2.208, 22.351], [5.175, 0.458, 24.308], [5.431, 9.256, 20.236], [5.173, 7.464, 24.308], [0.036, 5.379, 18.576], [8.835, 2.246, 18.707], [5.727, 8.556, 15.602], [-0.08, 3.96, 24.3], [9.051, 7.459, 22.826], [3.479, 2.984, 16.409], [1.305, 2.643, 19.607], [3.164, 5.088, 18.521], [7.068, 3.806, 14.836], [2.461, 3.194, 18.091], [6.469, 9.206, 23.934], [6.305, 4.651, 16.631], [2.687, 2.21, 22.548], [5.215, 9.204, 22.35], [9.05, 3.959, 22.826], [-0.079, 0.459, 24.301], [9.771, 5.333, 16.036], [7.937, 9.208, 22.54], [3.781, 1.89, 18.913], [1.953, 5.292, 15.949], [3.799, 7.462, 22.838], [5.125, 6.712, 18.089], [7.616, 7.457, 24.356], [2.362, 3.959, 24.36], [9.387, 7.478, 20.679], [5.174, 3.962, 24.309], [3.96, 3.912, 20.738], [7.614, 3.959, 24.352], [1.212, 9.208, 23.933], [7.207, 5.9, 14.45], [-0.08, 7.459, 24.301], [2.652, 7.901, 14.472], [2.066, 0.643, 17.676], [7.513, 3.647, 17.96], [9.221, 0.404, 20.687], [5.318, 2.394, 20.122], [-0.037, 5.703, 22.344], [8.363, 7.504, 15.822], [1.213, 5.707, 23.932], [6.468, 5.709, 23.933], [4.376, 7.478, 20.644], [3.809, 0.274, 20.728], [9.21, 3.989, 20.73], [9.05, 0.46, 22.828], [2.685, 9.212, 22.548], [2.361, 0.46, 24.363], [2.685, 5.711, 22.546], [-0.04, 2.207, 22.346], [7.616, 0.458, 24.355], [3.801, 0.46, 22.839], [7.086, 9.036, 19.208], [6.453, 6.636, 16.502], [-0.349, 9.18, 20.094], [7.714, 0.439, 18.714], [3.801, 3.962, 22.836], [6.216, 4.256, 19.61], [3.32, 6.494, 16.982], [6.364, 2.06, 18.312], [-0.038, 9.204, 22.346], [7.933, 2.208, 22.539], [1.214, 2.209, 23.932], [2.359, 7.459, 24.361], [4.715, 5.602, 19.912], [1.154, 8.479, 14.123], [-0.291, 7.878, 17.971], [4.564, 0.614, 15.839], [4.647, 6.342, 15.53], [2.257, 8.101, 17.221], [8.205, 3.028, 16.172], [9.629, 6.323, 17.552], [4.535, 7.655, 14.111], [6.385, 0.649, 20.36], [1.576, 9.565, 19.589], [4.211, 0.094, 12.556], [4.236, 9.626, 18.546], [0.762, 3.09, 16.831], [6.034, 10.226, 15.599], [5.433, 2.772, 14.633], [7.218, 0.048, 16.724], [10.033, 5.69, 20.451], [8.681, 6.912, 14.185], [8.013, 5.94, 18.036], [0.028, 7.315, 14.553], [0.64, 4.284, 15.684], [6.503, 0.126, 13.983], [9.712, 10.207, 18.325], [3.022, 0.131, 19.101], [8.317, 8.194, 13.044]]}, "run_times": ["melt and quench of 2 cells with the learned potential PET-MAD, 64 runs (169 atoms): 4,422 to 5,879 s each on 4 vCPUs (AMD EPYC).", "r²SCAN relaxation, 128 runs (169 atoms): 109 to 1,428 s each on 16 vCPUs (AMD EPYC, Intel Xeon).", "HSE06 single point, 4 runs (169 atoms): 686 to 1,022 s each on 16 vCPUs (AMD EPYC)."]}